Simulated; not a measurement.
{"formula": "SrCa2Cu2", "space_group": "Cmc2_1", "property": "plasma frequency and Fermi velocity", "method": {"name": "r²SCAN+rVV10", "program": "The DFT code and BoltzTraP2 26.3.1", "known_error": "In our tests on 28 metals, its plasma frequencies missed the measured ones by 13% in the median and were mostly too high, most of all in the magnets Fe and FeSn, at 1.7 and 2.6 times the measured."}, "notes": ["BoltzTraP2 interpolated the bands from 924 irreducible k-points. The sums over the Fermi surface are at 300 K, without spin–orbit coupling. The plasma frequency is Drude's, unscreened. All electrons are taken to have one mean free path λ, which isn't calculated. Correlations that make electrons heavier are left out."], "structure": {"cell": {"a": 4.23, "b": 22.42, "c": 6.172}, "sites": [["Sr", "4a", 0, 0.1026, 0], ["Ca", "4a", 0, 0.2722, 0.2288], ["Ca", "4a", 0, 0.4412, 0.9963], ["Cu", "4a", 0, 0.1556, 0.4722], ["Cu", "4a", 0, 0.3246, 0.7802]], "relaxed_in": "r²SCAN+rVV10", "starting_structure": "a calculated one from the Alexandria database"}, "values": {"plasma_frequency_eV": 3.12, "rms_fermi_velocity_1e5_m_per_s": 4.19, "resistivity_times_mean_free_path_1e-16_ohm_m2": 22.6, "lowest_plasma_frequency_eV": 2.86, "highest_plasma_frequency_eV": 3.28, "resistivity_times_mean_free_path_along_best_axis_1e-16_ohm_m2": 20.7, "resistivity_times_mean_free_path_along_worst_axis_1e-16_ohm_m2": 25.9}, "ground_state": {"method": "r²SCAN+rVV10", "program": "dft", "energy_above_hull_meV_per_atom": 22, "magnetic_order": "none"}, "notes_on_the_results": {"notes": ["The plasma frequency is 3.28 eV along a, 3.20 along b and 2.86 along c, with a root mean square of 3.12. On their own k-mesh, these sums have 0.62 states per eV and atom at the Fermi level.", "The resistivity times λ is 20.7 × 10⁻¹⁶ Ω m² along a, 21.9 along b and 25.9 along c, with a harmonic mean of 22.6."]}, "run_times": {"this_property": ["r²SCAN+rVV10 single point with band energies, 7 runs (10 atoms, 189 k-points): from 17 s (bands at 68 k-points) to 57 s (bands at 924 k-points) on 16 vCPUs (AMD EPYC), summing to 3.4 min.", "BoltzTraP2, band interpolation and Boltzmann transport, 4 runs (10 atoms): from 4 s (7 bands, 68 irreducible k-points) to 8 s (8 bands, 924 irreducible k-points) on 4 vCPUs (AMD EPYC), summing to 21 s.", "Together these used 56 vCPU-minutes."]}}